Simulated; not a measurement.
{"formula": "YNiGaAl3", "space_group": "Cmcm", "property": "plasma frequency and Fermi velocity", "method": {"name": "r²SCAN", "program": "The DFT code and BoltzTraP2 26.3.1", "known_error": "In our tests on 28 metals, its plasma frequencies missed the measured ones by 13% in the median and were mostly too high, most of all in the magnets Fe and FeSn, at 1.7 and 2.6 times the measured."}, "notes": ["BoltzTraP2 interpolated the bands from 1224 irreducible k-points. The sums over the Fermi surface are at 300 K, without spin–orbit coupling. The plasma frequency is Drude's, unscreened. All electrons are taken to have one mean free path λ, which isn't calculated. Correlations that make electrons heavier are left out."], "structure": {"cell": {"a": 4.017, "b": 15.288, "c": 6.624}, "sites": [["Y", "4c", 0, 0.3843, 0.25], ["Ni", "4c", 0, 0.7269, 0.25], ["Ga", "4a", 0, 0, 0], ["Al", "4c", 0, 0.5774, 0.25], ["Al", "8f", 0, 0.1903, 0.0538]], "relaxed_in": "r²SCAN", "starting_structure": "a calculated one from the Open Quantum Materials Database"}, "values": {"plasma_frequency_eV": 4.42, "rms_fermi_velocity_1e5_m_per_s": 6.14, "resistivity_times_mean_free_path_1e-16_ohm_m2": 16.7, "lowest_plasma_frequency_eV": 2.98, "highest_plasma_frequency_eV": 5.01, "resistivity_times_mean_free_path_along_best_axis_1e-16_ohm_m2": 13.0, "resistivity_times_mean_free_path_along_worst_axis_1e-16_ohm_m2": 34.1}, "ground_state": {"method": "r²SCAN", "program": "dft", "energy_above_hull_meV_per_atom": 23, "magnetic_order": "none"}, "notes_on_the_results": {"notes": ["The plasma frequency is 5.01 eV along a, 4.96 along c and 2.98 along b, with a root mean square of 4.42. On their own k-mesh, these sums have 0.34 states per eV and atom at the Fermi level.", "The resistivity times λ is 13.0 × 10⁻¹⁶ Ω m² along a, 13.6 along c and 34.1 along b, with a harmonic mean of 16.7."]}, "run_times": {"this_property": ["r²SCAN single point with band energies, 7 runs (12 atoms, 240 k-points): from 9 s (bands at 201 k-points) to 26 s (bands at 1,224 k-points) on 16 vCPUs (AMD EPYC), summing to 1.8 min.", "BoltzTraP2, band interpolation and Boltzmann transport, 4 runs (12 atoms, 7 bands): from 6 s (80 irreducible k-points) to 15 s (1,224 irreducible k-points) on 4 vCPUs (AMD EPYC), summing to 36 s.", "Together these used 30 vCPU-minutes."]}}